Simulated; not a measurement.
{"formula": "ScB2", "space_group": "P6/mmm", "property": "phonon-limited electrical resistivity", "method": {"name": "Harmonic phonons and their coupling to the electrons by linear response in r²SCAN, without spin–orbit coupling, and then the Boltzmann equation, whose result our own script scales to the converged plasma energy", "program": "dft", "known_error": "In our tests it gave 0.35 to 1.6 times the measured resistivities of 37 compounds, and typically 0.85 times."}, "notes": ["The mesh of phonons stands for a supercell 13 Å wide. The electrons' smearing of 0.4 eV, with which the phonons were calculated, can hide a weak charge-density wave.", "The resistivity that is given without an axis is the inverse of the conductivity's mean over directions, the mean free path is a mean too, and the plasma energy a root mean square.", "In our tests on 20 superconductors, λ in r²SCAN was typically 1.5 times the value inferred from experiment."], "caution": "Some of these results are doubtful; see the notes after them.", "structure": {"cell": {"a": 3.142, "c": 3.526}, "sites": [["Sc", "1a", 0, 0, 0], ["B", "2d", "1/3", "2/3", 0.5]], "relaxed_in": "r²SCAN", "starting_structure": "a measured one from the Crystallography Open Database"}, "values": {"resistivity_300K_microohm_cm": 8.7, "resistivity_by_axis_300K_microohm_cm": {"a": 8.4, "c": 9.3}, "resistivity_rise_300K_percent_per_K": 0.56, "resistivity_77K_microohm_cm": 0.22, "resistivity_of_8nm_wire_along_best_of_three_axes_300K_microohm_cm": 20, "current_weighted_mean_free_path_300K_nm": 13, "drude_lifetime_300K_fs": 18, "electronic_thermal_conductivity_by_wiedemann_franz_300K_W_per_m_K": 84, "plasma_energy_eV": 5.6, "root_mean_square_fermi_speed_1e6_m_per_s": 0.65, "states_of_both_spins_at_fermi_level_per_eV_per_atom": 0.28, "electron_phonon_coupling_lambda": 0.32, "transport_electron_phonon_coupling": 0.36, "phonon_energy_below_which_half_of_the_transport_coupling_lies_meV": 58}, "measured": ["Measured: resistivity 55 μΩ cm.", "Measured: resistivity 15 μΩ cm (295 K).", "Measured: resistivity 55 μΩ cm (293 K, approximate, read from a figure)."], "ground_state": {"method": "r²SCAN", "program": "dft", "energy_above_hull_meV_per_atom": 0, "magnetic_order": "none"}, "notes_on_the_results": {"notes": ["In μΩ cm, the resistivity is 1207 times the transport coupling, λ_tr, over the square of the plasma energy in eV, times 0.68 for how fully 300 K excites the phonons, and times 0.90 for the rest: the current favours the states that scatter least, and the bands change within kT of the Fermi level. The rise with temperature and the value at 77 K are by Ziman's formula, which at 77 K lay 10 to 80% above the full Boltzmann equation in our tests.", "The wire is a square one along the best of three directions at right angles, whose walls scatter every electron diffusely.", "The mean free path isn't scaled to the converged plasma energy, and its convergence with the mesh for the Fermi surface wasn't checked. With an eighth of the points on the mesh for the Fermi surface, the resistivity comes out within 1%, and the wire's differs by 1%. The full mesh's density of states is within 3% of the converged one. The phonons' own mesh wasn't refined."]}, "run_times": {"this_property": ["r²SCAN single point (3 atoms, 448 k-points): 1 s on 4 vCPUs (Intel Xeon).", "r²SCAN relaxation, 2 runs (3 atoms, 4 steps): 5 s (1,584 k-points) and 16 s (8,379 k-points) on 4 vCPUs (Intel Xeon).", "r²SCAN DFPT electron–phonon coupling with its ground state, Boltzmann resistivity and Eliashberg equations (3 atoms, 12×12×12 k-mesh, 4×4×4 q-mesh, 32×32×32 fine k- and q-mesh): 12 min on 16 vCPUs (AMD EPYC).", "Together these used 3.1 vCPU-hours."]}}